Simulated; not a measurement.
{"what": "The least recoil energy that knocks HfCl off a surface, as in sputtering and in the ion step of plasma atomic layer etching", "surface": "bare monoclinic HfO₂(-111), then modified (O replaced by 2 Cl: 4 in the cell, or 3.1 per nm²)", "kick": "It's given to the group HfCl, led by its Hf, with ligands that it shared with its neighbours, along the outward normal. All its atoms get the same velocity, whereas a real collision usually hits one. Of a recoil of the Hf alone, only 83% would be the motion of the group as a whole, so its threshold could be quite different.", "series": "Other records change the material, its ending, the modifier, its coverage, the kicked atoms or the angle.", "method": "Born–Oppenheimer molecular dynamics in plane-wave PAW DFT, with r²SCAN in VASP, a cutoff of 400 eV and no dipole correction. It has Γ alone, Gaussian smearing of 0.08 eV, whose free energy it follows, and the PAW files Cl, Hf_pv and O.", "search": "The kicked atoms are given one common velocity, and the rest start still, at 0 K. Velocity Verlet moves them on VASP's forces, with no thermostat and a time step that keeps each move under about 0.1 Å. As bonds stretch, the electrons are solved again from spin-polarised starts, and a lower state is taken. A trial near the threshold then goes back to about where that state became the lower. The energy that it still gains is added to the outward motion of the kicked atoms and their ligands. A trial ends once the leading atom has turned back, or has come clear, with whatever it carries, by 2.5 Å more than the covalent radii's sum and at least 4 Å, or by 0.8 Å less once it's over the whole slab and pulled by under 0.2 eV/Å. One that does neither in 1.6 ps or 700 steps, or that nears the slab's next image, counts as not leaving. One that is clear counts as leaving if it has energy to spare. That is its kinetic energy along the normal, less the binding that remains and the numerical drift of the total energy, of which a hot molecule, or one with atoms that weren't kicked, is charged only its rise's share. The binding comes from the slab and the fragment calculated apart, each neutral and as it stands. Kicks are tried until one that takes it off and one that doesn't lie within 6%. That assumes that a stronger kick never does less, which can fail where the atom runs into others or can take them with it. Where that seemed likely, a weaker kick was tried too.", "limits": "This is one site and one direction, and counts only the first flight. What leaves is taken to be neutral, and the electrons stay in their lowest state that was found. Their total spin is free to change, which a real flight may be too quick for, and would then cost more. There are no vibrations, which would spread the threshold, and no spin–orbit coupling, which would lower it for a heavy open-shell atom. It isn't the ion energy at which sputtering begins, since an ion passes on only part of its energy, and that has to be turned outwards.", "check_against_measurements": "Three thresholds in r²SCAN were checked against electron-beam damage. A threshold's largest part is the energy to free an atom, which was checked by 24 elements' cohesive energies, without zero-point or spin–orbit terms. In r²SCAN those are a mean of 0.36 eV (6%) off, and the differences between elements 0.51 eV (25%), of which 94% have the right sign. The three thresholds meet the marks that were set beforehand, and those differences miss theirs, of 20%. Neither check has a surface of this sort, so it's unchecked.", "slab": "Hf₃₆Cl₈O₆₈, over 131 Å². The slab was cut from the bulk crystal, with 3 trilayers, of which the lowest is held. Its back is bare and relaxed. The modified layer is the lowest, in r²SCAN+rVV10 in our DFT code, of those that learned potentials proposed after 9,087 trial structures. A plasma leaves a layer that is less ordered, and often thicker. Its lattice is r²SCAN+rVV10's, from our DFT code. Its free atoms were relaxed in r²SCAN in VASP, to a largest force of 0.04 eV/Å.", "threshold_in_r²SCAN": {"eV": 24.6, "between_eV": [23.99, 25.31], "found": "as the middle of those two kicks, to within 2.7%", "the_Hf_leaves_just_above_it_as": "HfClO₂"}, "the_kicked_atoms": {"about": "In r²SCAN, before the kick. Bonds are judged by distance, up to 1.25 times the covalent radii's sum, but none is counted between a compound's cations, and only one for an H on a non-metal. Bader's charges scatter by about 0.1 e between like atoms.", "kicked_mass_Da": 213.9, "depth_of_the_Hf_under_the_highest_atom_Å": 2.33, "bonds_to_the_rest_Å": {"Hf–O": [1.97, 1.98, 2.03, 2.14], "Hf–Cl": [2.75], "Cl–Hf": [2.62]}, "bonds_within_the_group_Å": {"Hf–Cl": [2.52]}, "in_the_way": "Going straight, a kicked Hf would pass 2.45 Å from Cl 105. They're 2.75 Å apart at rest, and their covalent radii sum to 2.77. So it probably has to squeeze past, and the threshold may not be a measure of its bonds alone.", "Bader_charges_e": {"the_kicked_Hf": 2.54, "the_whole_group": 1.89, "mean_of_the_atoms_that_hold_it": {"Cl": -0.7, "Hf": 2.6, "O": -1.29}}, "the_slab's_gap_on_these_k_points_eV": 3.95}, "frozen_removal_energy": {"about": "The energy to take the kicked atoms far away with every atom frozen, theirs and the slab's, as single points on the r²SCAN structure. The slab and the free atoms are each neutral, and each the lowest that a few starting spins led to. The other methods start from r²SCAN's electronic states, and only rVV10 has long-range dispersion. Nothing relaxes, so it's more than a desorption energy.", "eV": {"r²SCAN": 19.8, "r²SCAN+rVV10": 20.3, "PBEsol": 19.75, "RPBE": 17.18, "HSE06": 19.66}, "the_methods": "agree that it costs energy", "spread_eV": 3.13, "spread_%_of_r²SCAN's": 15.8, "moments_in_r²SCAN_μB": {"free HfCl": 1, "the slab that is left": 3.0}}, "trials_in_r²SCAN": [{"kick_eV": 23.99, "outcome": "the Hf turned back", "after_fs": 319, "steps_calculated": 126, "highest_rise_of_the_group's_centre_Å": 4.79, "drift_of_the_total_energy_%_of_the_kick": 2.7}, {"kick_eV": 25.31, "outcome": "HfClO₂ leaves", "after_fs": 342, "steps_calculated": 143, "highest_rise_of_the_group's_centre_Å": 6.55, "kinetic_energy_along_the_normal_eV": 1.62, "drift_of_the_total_energy_%_of_the_kick": 1.9}, {"kick_eV": 28.02, "outcome": "HfClO₂ leaves", "after_fs": 233, "steps_calculated": 112, "highest_rise_of_the_group's_centre_Å": 6.53, "kinetic_energy_along_the_normal_eV": 5.5, "binding_that_remains_eV": 0.77, "spare_eV": 4.43, "gained_by_changes_of_spin_state_eV": 0.02, "drift_of_the_total_energy_%_of_the_kick": 1.6}], "the_slowest_flight_that_left": {"about": "In r²SCAN, after the kick of 25.31 eV. The rise, the kinetic energy and the pull are along the normal, for the centre of mass of the kicked atoms with any ligands that hung on them, less any that have broken away. Their moment is that within the PAW spheres, which hold only part of it.", "columns": ["fs", "rise_Å", "kinetic_energy_eV", "the_cell's_potential_energy_eV", "pull_back_eV_per_Å", "moment_μB"], "rows": [[10.63, 0.5, 23.49, 1.71, 5.93, 0.0], [22.72, 1.04, 19.98, 4.38, 6.71, 0.0], [35.86, 1.57, 16.49, 6.49, 6.46, 0.0], [49.74, 2.08, 13.19, 8.38, 6.63, 0.0], [64.61, 2.56, 10.08, 10.47, 5.97, 0.0], [81.33, 3.03, 7.9, 11.97, 3.92, 0.0], [101.2, 3.51, 5.3, 12.95, 6.06, 0.0], [127.43, 4.03, 4.04, 15.78, 0.09, 0.0], [155.63, 4.5, 2.15, 15.95, 3.32, 0.0], [195.96, 5.03, 1.93, 17.18, 1.58, 0.0], [235.58, 5.51, 1.82, 17.17, -0.81, 0.0], [284.21, 6.01, 1.37, 17.81, -0.55, 0.0], [338.8, 6.52, 1.22, 16.71, 1.53, 0.0]], "hardest_pull_eV_per_Å": 6.73, "at_a_rise_of_Å": 0.95, "as_HfClO₂_comes_clear": {"angle_from_the_normal_deg": 39, "kinetic_energy_of_its_sideways_motion_eV": 1.05, "kinetic_energy_of_its_rotation_and_vibration_eV": 2.27, "kinetic_energy_of_the_slab_eV": 4.19, "largest_move_of_an_atom_of_the_slab_Å": 0.5}}, "tests_of_the_method": {"The frozen removal energy in r²SCAN on a shifted 2×2 mesh": {"eV": 19.84, "difference_eV": 0.04, "difference_%": 0.2}}, "structure": {"about": "In Å, with atoms counted from 0.", "cell": [[11.87, 0.0, 0.0], [-4.945, 11.033, 0.0], [0.0, 0.0, 24.1]], "symbols": ["O", "O", "O", "O", "O", "O", "O", "O", "O", "Hf", "Hf", "Hf", "O", "O", "O", "Hf", "Hf", "Hf", "Hf", "Hf", "Hf", "O", "O", "O", "Hf", "Hf", "Hf", "O", "O", "O", "O", "O", "O", "O", "O", "O", "O", "O", "O", "O", "O", "O", "O", "O", "O", "Hf", "Hf", "Hf", "O", "O", "O", "Hf", "Hf", "Hf", "Hf", "Hf", "Hf", "O", "O", "O", "Hf", "Hf", "Hf", "O", "O", "O", "O", "O", "O", "O", "O", "O", "O", "O", "O", "O", "O", "O", "O", "O", "O", "Hf", "Hf", "Hf", "O", "O", "O", "Hf", "Hf", "Hf", "Hf", "Hf", "Hf", "O", "O", "O", "Hf", "Hf", "Hf", "O", "O", "O", "O", "O", "Cl", "Cl", "Cl", "Cl", "Cl", "Cl", "Cl", "Cl"], "positions": [[-3.286, 10.529, 2.0], [2.319, 6.852, 2.0], [7.924, 3.174, 2.0], [4.985, 4.093, 2.448], [10.59, 0.416, 2.448], [-0.62, 7.771, 2.448], [4.385, 0.5, 2.553], [5.045, 7.855, 2.553], [-1.22, 4.177, 2.553], [-1.768, 9.662, 2.904], [3.837, 5.984, 2.904], [9.442, 2.306, 2.904], [2.559, 4.306, 2.949], [8.164, 0.628, 2.949], [-3.046, 7.983, 2.949], [3.79, 2.556, 3.16], [4.451, 9.911, 3.16], [-1.815, 6.234, 3.16], [0.645, 3.773, 3.445], [6.25, 0.095, 3.445], [6.91, 7.45, 3.445], [1.771, 1.988, 3.136], [2.431, 9.343, 3.136], [8.036, 5.665, 3.136], [0.579, 0.316, 3.425], [1.239, 7.671, 3.425], [6.844, 3.994, 3.425], [5.826, 2.098, 3.943], [6.486, 9.454, 3.943], [0.221, 5.776, 3.943], [0.09, 9.564, 4.154], [5.695, 5.886, 4.154], [-0.571, 2.208, 4.154], [-2.697, 10.416, 4.492], [2.908, 6.738, 4.492], [8.513, 3.06, 4.492], [3.715, 2.9, 5.107], [4.403, 10.246, 5.12], [-1.877, 6.568, 5.132], [1.013, 3.85, 5.498], [6.633, 0.153, 5.495], [7.315, 7.515, 5.513], [0.232, 0.27, 5.726], [0.902, 7.648, 5.74], [6.502, 3.964, 5.724], [5.47, 2.037, 6.032], [6.175, 9.356, 6.015], [-0.14, 5.727, 6.066], [4.217, 0.427, 6.227], [4.889, 7.776, 6.184], [-1.38, 4.086, 6.268], [0.372, 9.617, 6.297], [5.978, 5.934, 6.299], [-0.283, 2.255, 6.274], [-2.684, 10.867, 6.451], [2.935, 7.198, 6.451], [8.536, 3.474, 6.482], [-1.563, 9.049, 6.54], [4.048, 5.378, 6.54], [9.673, 1.656, 6.542], [2.76, 3.812, 6.718], [8.384, 0.109, 6.724], [-2.787, 7.456, 6.789], [1.747, 1.841, 7.041], [2.472, 9.203, 7.064], [8.068, 5.471, 7.071], [1.643, 5.626, 7.256], [7.239, 1.919, 7.197], [-3.966, 9.294, 7.283], [4.428, 2.923, 7.538], [5.163, 10.181, 7.579], [-1.126, 6.55, 7.627], [0.467, 10.016, 8.332], [6.051, 6.466, 8.345], [-0.256, 2.668, 8.379], [-2.402, 10.989, 8.564], [3.261, 7.265, 8.567], [8.886, 3.4, 8.672], [2.371, 3.683, 8.819], [8.162, 0.13, 8.844], [-3.234, 7.351, 8.885], [1.516, 1.718, 9.166], [2.133, 9.047, 9.157], [7.761, 5.389, 9.127], [0.177, 0.173, 9.427], [0.897, 7.502, 9.376], [6.45, 3.846, 9.084], [2.056, 5.708, 9.409], [7.378, 2.011, 9.394], [-3.57, 9.364, 9.425], [4.488, 3.243, 9.521], [5.218, 10.461, 9.51], [-1.094, 6.976, 9.754], [5.556, 1.337, 9.265], [6.366, 8.786, 9.835], [0.132, 5.134, 9.725], [-0.717, 10.884, 9.794], [4.913, 7.169, 9.865], [-1.191, 3.677, 9.807], [-1.525, 8.948, 9.709], [4.097, 5.196, 9.831], [3.291, 1.716, 10.21], [3.945, 9.039, 10.171], [-2.359, 5.297, 10.158], [0.529, 2.71, 11.383], [4.503, 12.586, 11.036], [1.123, 10.078, 11.321], [6.693, 6.185, 11.362], [-0.889, 7.085, 12.139], [2.773, 6.763, 11.638], [-2.88, 10.403, 11.638], [1.359, 13.731, 11.657]], "held_atoms": [0, 1, 2, 3, 4, 5, 6, 7, 8, 9, 10, 11, 12, 13, 14, 15, 16, 17, 18, 19, 20, 21, 22, 23, 24, 25, 26, 27, 28, 29, 30, 31, 32, 33, 34, 35], "kicked_atoms": [98, 104], "direction_of_the_kick": [0, 0, 1], "moves_of_over_0.2_Å_by_the_end_of_the_trial_at_25.31_eV": {"O 68": [0.04, -0.19, 0.12], "O 69": [-0.02, -0.19, 0.12], "O 70": [-0.07, -0.18, 0.1], "O 71": [0.09, -0.15, 0.14], "O 73": [-0.06, -0.17, 0.13], "O 74": [0.23, -0.13, -0.13], "O 77": [-0.2, 0.18, -0.01], "O 78": [-0.08, -0.15, 0.11], "O 79": [0.0, -0.17, 0.1], "O 80": [0.03, -0.21, 0.26], "O 84": [-0.1, -0.15, 0.1], "O 85": [-0.01, -0.3, 0.17], "O 86": [-0.14, -0.12, 0.11], "Hf 87": [0.1, -0.17, -0.12], "Hf 89": [-0.18, -0.01, 0.13], "O 94": [-0.15, -0.11, 0.12], "O 95": [-0.42, 1.64, 8.6], "Hf 97": [-0.09, -0.14, 0.29], "Hf 98": [0.29, 2.61, 6.93], "O 102": [-0.06, -0.12, 0.26], "O 103": [2.8, 0.09, 5.37], "Cl 104": [-2.65, 5.36, 4.63], "Cl 105": [0.18, -0.22, 0.15], "Cl 108": [-0.21, -0.43, 0.13], "Cl 109": [0.07, -0.31, 0.13], "Cl 111": [-0.36, -0.22, 0.15]}}, "run_times": ["r²SCAN relaxation in VASP (112 atoms): 642 s on 32 vCPUs (AMD EPYC).", "single point in VASP (r²SCAN), 6 runs (108 to 112 atoms): 160 to 944 s each on 32 vCPUs (AMD EPYC, Intel Xeon).", "single points of a free atom or molecule in VASP, in several spin states (r²SCAN), 3 runs (2 to 4 atoms): 128 to 429 s each on 16 vCPUs (AMD EPYC, Intel Xeon).", "a leg of a r²SCAN trajectory in VASP, 14 runs (112 atoms): 342 to 5,050 s each on 32 vCPUs (AMD EPYC, Intel Xeon).", "single points in VASP (r²SCAN, r²SCAN+rVV10, PBEsol, RPBE), 2 runs (110 to 112 atoms): 262 to 1,117 s each on 32 vCPUs (AMD EPYC, Intel Xeon).", "single points of a free atom or molecule in VASP, in several spin states (r²SCAN, r²SCAN+rVV10, PBEsol, RPBE) (2 atoms): 135 s on 16 vCPUs (AMD EPYC).", "r²SCAN single point in VASP, with Bader's charges by critic2 (112 atoms): 186 s on 32 vCPUs (AMD EPYC).", "single points in VASP (r²SCAN, HSE06), 2 runs (110 to 112 atoms): 1,004 to 4,339 s each on 32 vCPUs (AMD EPYC, Intel Xeon).", "single points of a free atom or molecule in VASP, in several spin states (r²SCAN, HSE06) (2 atoms): 223 s on 16 vCPUs (AMD EPYC)."]}